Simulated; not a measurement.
{"formula": "InS", "space_group": "R-3m", "property": "phonon spectrum", "method": {"name": "harmonic phonons by finite displacements in r²SCAN+rVV10", "program": "The DFT code for the forces and phonopy 4.13 for the interpolation, with our own scripts for the force constants and sums", "known_error": "In our tests of r²SCAN on insulators without moments, the highest optical frequency at Γ, without any longitudinal shift, was typically 1.3% from the measured one (91 crystals) and the entropy at 298 K 1.2% (62), with nine in ten within about 6 and 4%, but one soft polar mode was 30% too low."}, "notes": ["The force constants are from frozen waves at 8 distinct wavevectors, on a superlattice that is at least 15 Å across.", "The LO–TO splitting is from Born charges and ε∞ found by perturbation theory with r²SCAN.", "The optical frequencies at Γ are without the shift of the longitudinal modes.", "The sums over the modes are given whether or not the crystal survives to each temperature, and leave out anharmonicity and thermal expansion.", "An instability between the calculated wavevectors could be missed, as could a weak one to a uniform strain.", "The Debye temperature is that of a Debye spectrum with the same mean frequency, and can lie far from the usual one, which rests on the sound waves.", "The dispersion's lines are in the reciprocal axes of the conventional cell, and run from Γ up to the wave that doubles the primitive cell. A point with * is interpolated, which is least sure for the lowest branches, and can make a real mode imaginary. At ζ = 0 the longitudinal modes have their shift for that direction.", "Wavevectors q are in the reciprocal axes of the conventional cell.", "The remaining notes are on the crystal's structure and ground state.", "The gap in r²SCAN+rVV10 is typically 20 to 30% too narrow, by our tests."], "values": {"has_imaginary_modes": false, "highest_frequency_cm-1": 324, "optical_frequencies_at_gamma_cm-1": [48, 48, 144, 255, 255, 256, 256, 264, 296], "highest_longitudinal_frequency_at_gamma_cm-1": 316, "frequencies_at_zone_boundary_cm-1": {"q = (0, 0, 3/2)": [22, 22, 39, 44, 44, 136, 254, 254, 257, 257, 288, 292], "q = (0, 1/2, 1)": [49, 61, 75, 80, 121, 157, 261, 264, 269, 269, 297, 324], "q = (1/2, 0, 1/2)": [54, 58, 75, 77, 125, 153, 264, 264, 268, 269, 300, 322]}, "dispersion_cm-1": {"(ζ, 0, 0)": {"ζ = 0": [0, 0, 0, 48, 48, 144, 255, 256, 256, 264, 296, 316], "ζ = 3/8*": [51, 56, 75, 80, 116, 149, 255, 262, 267, 273, 300, 322], "ζ = 3/4": [41, 49, 66, 73, 101, 142, 250, 259, 264, 273, 302, 314], "ζ = 9/8*": [33, 33, 52, 53, 69, 137, 251, 255, 259, 277, 289, 300], "ζ = 3/2": [49, 61, 75, 80, 121, 157, 261, 264, 269, 269, 297, 324]}, "(ζ, ζ, 0)": {"ζ = 0": [0, 0, 0, 48, 48, 144, 255, 256, 256, 264, 296, 316], "ζ = 1/6*": [42, 61, 76, 82, 97, 142, 247, 266, 268, 280, 294, 318], "ζ = 1/4": [52, 76, 82, 96, 110, 148, 256, 267, 276, 289, 295, 316], "ζ = 1/3*": [54, 82, 83, 107, 108, 152, 260, 260, 282, 295, 301, 312], "ζ = 1/2": [49, 61, 75, 80, 121, 157, 261, 264, 269, 269, 297, 324]}, "(0, 0, ζ)": {"ζ = 0": [0, 0, 0, 48, 48, 144, 255, 255, 256, 256, 282, 296], "ζ = 3/8*": [8, 8, 14, 48, 48, 143, 255, 255, 256, 256, 283, 296], "ζ = 3/4*": [15, 15, 27, 46, 46, 140, 254, 254, 256, 256, 284, 295], "ζ = 9/8*": [20, 20, 36, 45, 45, 137, 254, 254, 257, 257, 287, 293], "ζ = 3/2": [22, 22, 39, 44, 44, 136, 254, 254, 257, 257, 288, 292]}}, "density_of_states": {"bin_width_cm-1": 20, "percent_of_modes": [0, 3, 11, 14, 7, 6, 2, 7, 0, 0, 0, 0, 10, 21, 10, 8, 2]}, "mean_frequency_cm-1": 182, "mean_frequency_by_element_cm-1": {"In": 119, "S": 246}, "debye_temperature_of_the_mean_frequency_K": 350, "widest_gap_cm-1": 88, "branch_groups": [{"branches": 5, "range_cm-1": [0, 125], "kinetic_energy_percent": {"In": 83, "S": 17}}, {"branches": 1, "range_cm-1": [136, 157], "kinetic_energy_percent": {"In": 76, "S": 24}}, {"branches": 6, "range_cm-1": [245, 324], "kinetic_energy_percent": {"S": 82, "In": 18}}], "zero_point_energy_meV_per_atom": 33.9, "vibrational_free_energy_meV_per_atom": {"50 K": 33, "100 K": 28, "200 K": 8, "298 K": -23, "600 K": -160, "1000 K": -401}, "vibrational_entropy_J_per_K_mol_atoms": {"50 K": 5.4, "100 K": 13.1, "200 K": 25.7, "298 K": 34.5, "600 K": 51.2, "1000 K": 63.8}, "isochoric_heat_capacity_J_per_K_mol_atoms": {"50 K": 8.1, "100 K": 14.7, "200 K": 21.0, "298 K": 23.0, "600 K": 24.4, "1000 K": 24.8}, "isochoric_specific_heat_at_298_K_J_per_g_K": 0.313, "mean_on_site_force_constant_N_per_m": {"In": 141, "S": 125}, "rms_displacement_along_one_axis_at_298_K_Å": {"In": 0.118, "S": 0.115}, "rms_displacement_along_one_axis_at_0_K_Å": {"In": 0.043, "S": 0.054}, "rms_displacement_by_axis_at_298_K_Å": {"In": {"c": 0.132, "perpendicular to c": 0.11}, "S": {"c": 0.127, "perpendicular to c": 0.108}}}, "measured": ["Measured on InS (Pnnm): heat capacity 49.5 J/(mol K).", "Measured on InS (Pnnm): heat capacity 48.1 J/(mol K), or 24.1 J/(K·mol of atoms) (298 K).", "Measured on InS (Pnnm): highest zone-centre phonon 317.6 cm⁻¹ (single crystal, 300 K, Raman scattering).", "Measured on InS (Pnnm): standard entropy 67 J/(mol K) (298.15 K).", "Measured on InS (Pnnm): standard entropy 16.5 cal/(mol K), or 34.5 J/(K·mol of atoms) (298 K).", "Measured on InS (Pnnm): standard entropy 67 J/(mol K), or 33.5 J/(K·mol of atoms) (298.15 K)."], "structure": {"cell": {"a": 3.875, "c": 24.407}, "sites": [["In", "6c", 0, 0, 0.0572], ["S", "6c", 0, 0, 0.2284]], "relaxed_in": "r²SCAN+rVV10", "starting_structure": "a guess, made by putting other elements into another crystal's structure, and relaxing or resizing it with learned potentials"}, "ground_state": {"method": "r²SCAN+rVV10", "program": "dft", "energy_above_hull_meV_per_atom": 18, "magnetic_order": "none"}, "notes_on_the_results": {"notes": ["The zone's boundary is listed only where a wave doubles the cell. The softest mode there has 79% of its kinetic energy on In and 21% on S, and moves the atoms mostly perpendicular to c.", "The remaining notes are on the crystal's structure and ground state.", "The crystal lies 18 meV per atom above another structure of this formula, a measured one (COD 1540925) in space group Pnnm."]}, "run_times": {"this_property": ["r²SCAN+rVV10 single point, 5 runs (4 atoms, 256 k-points): 8 to 15 s each on 4 vCPUs (AMD EPYC), summing to 65 s.", "r²SCAN+rVV10 single point, 24 runs: from 8 s (8 atoms, 128 k-points) to 19 s (16 atoms, 64 k-points) on 16 vCPUs (AMD EPYC), summing to 5.1 min.", "r²SCAN DFPT permittivity and Born charges with their ground state (4 atoms, 256 k-points, 1,372-point k-mesh for the density and further k-points of its own for the field's response): 85 s on 4 vCPUs (AMD EPYC).", "phonopy, phonon spectrum and thermal properties from given force constants (4 atoms): 2 s on 4 vCPUs (AMD EPYC).", "phonopy, phonon density of states from given force constants (4 atoms): 1 s on 4 vCPUs (AMD EPYC).", "phonopy, phonon dispersion from given force constants (4 atoms): 1 s on 4 vCPUs (AMD EPYC).", "Together these used 92 vCPU-minutes."]}}